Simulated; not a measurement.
{"formula": "U2As", "space_group": "P2_1/m", "property": "magnetic ground state among collinear orders", "method": {"name": "r²SCAN", "program": "dft", "known_error": "On compounds of Ce, Yb and the actinides in our tests, it told rightly whether a magnet has a net moment or is an antiferromagnet in 29 of 41, and gave moments to 30 of 43 that have no magnetic order. Its competing phases and elements may have used any of our builds. Put on one zero, their energies agreed within 0.13 meV per atom in nine of ten, but about one magnetic run in fifty ended in another state."}, "notes": ["The moments are spins alone, and a site's is that within a sphere whose radius is about 0.4 of its atom's shortest bond.", "A label such as U1 counts that element's sites, in the structure's order.", "The values with spin–orbit coupling rest on a further run, with no atom moved and the spins started along c. All the others leave it out. A small change in an actinide's spin doesn't show that the coupling matters little.", "The polarisation is averaged over about 0.1 eV.", "A partly filled 5f shell has several states in r²SCAN, and a calculation can end in one that is up to 0.1 eV per atom above the lowest, with another gap and another ranking of the magnetic orders. In our tests, r²SCAN's volumes for metals with moments on uranium ran from 4% too small to 7% too large.", "The moments on uranium are the spins alone, without the orbital moment, which opposes the spin and is usually as large or larger. The real moments on uranium, and their order, may be quite different, and in many such metals they vanish.", "The fillings of the 5f orbitals in these states weren't compared, so some of the difference between them may not be a coupling of the spins.", "DFT can miss strong correlation in the 5f bands of uranium, so the real states at the Fermi level may be quite different.", "r²SCAN can give a metal moments that are too large, or that the real one lacks, and can choose the wrong order."], "caution": "Some of these results are doubtful; see the notes after them.", "values": {"magnetic_order": "ferromagnetic", "kind_of_order_is_decided_in_this_method": true, "net_moment_μB_per_formula_unit": 2.65, "magnetisation_T": 0.47, "site_moments_μB": {"U1": 0.19, "U2": 1.82, "As": -0.06}, "spin_polarisation_at_fermi_level_percent": 35, "with_spin_orbit": {"sizes_of_spin_moments_μB": {"U": {"from": 0.21, "to": 1.67}}, "net_spin_moment_μB_per_formula_unit": 2.52}, "without_it_on_the_same_k_points": {"sizes_of_spin_moments_μB": {"U": {"from": 0.2, "to": 1.82}}, "net_spin_moment_μB_per_formula_unit": 2.67}, "list_of_orders": [{"order": "parallel spins", "energy_meV_per_magnetic_atom": 0}, {"order": "spins opposed in none of the U2–U2 pairs at 3.85 Å and all at 5.70 Å", "energy_meV_per_magnetic_atom": 28}, {"order": "spins opposed in 1/6 of the U2–U2 pairs at 3.85 Å and 3/4 at 5.70 Å", "energy_meV_per_magnetic_atom": 45}, {"order": "spins opposed in 2/3 of the U2–U2 pairs at 3.85 Å and all at 5.70 Å", "energy_meV_per_magnetic_atom": 53}]}, "structure": {"cell": {"a": 3.858, "b": 4.47, "c": 7.669, "beta": 96.75}, "sites": [["U", "2e", 0.1365, 0.25, 0.4656], ["U", "2e", 0.7889, 0.25, 0.1623], ["As", "2e", 0.6866, 0.25, 0.7758]], "relaxed_in": "r²SCAN", "starting_structure": "a calculated one from the Alexandria database"}, "ground_state": {"method": "r²SCAN", "program": "dft", "energy_above_hull_meV_per_atom": 135}, "notes_on_the_results": {"notes": ["By their coarse meshes of k-points, the list's energies can be several meV off.", "This is the lowest state found from 12 collinear starts. The list's distances and energies, per magnetic atom, are from rougher runs with fewer k-points, on the structure relaxed from parallel spins. With the two compared states relaxed and with the full k-points, the best other state lies 26 meV per magnetic atom higher. The list leaves out further states, from +60 up. The atoms that count as magnetic here are half of the U."]}}